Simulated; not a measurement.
{"formula": "CuAuGe", "space_group": "P4/nmm", "property": "relaxed structure and formation energy", "method": {"name": "r²SCAN", "program": "dft", "known_error": "On alloys and other crystals with few anions or none in our tests, it missed measured formation enthalpies by 0.05 eV per atom and volumes by 1.5% on average. Its competing phases and elements may have used any of our builds. Put on one zero, their energies agreed within 0.13 meV per atom in nine of ten, but about one magnetic run in fifty ended in another state."}, "notes": ["A learned potential took the relaxation's first steps, and DFT finished it. No distortion of lower symmetry was looked for, except any that an order of spins or orbitals brings, so the crystal may be unstable against one.", "The values with spin–orbit coupling rest on a further run, with no atom moved. All the others leave it out.", "The hull is built from a list of measured and predicted phases of these elements, in the same method. Most of those were relaxed by a learned potential and then loosely by DFT, which in a few left the potential's cell as it was.", "In our tests the cohesive energies of 22 transition metals missed by 0.4 eV per atom on average, and a compound carries its elements' errors in proportion.", "The states at the Fermi level are averaged over about 0.1 eV.", "The formation energy is relative to fcc Cu, fcc Au and diamond Ge.", "Our list of phases has no other structure of this formula, so none was compared."], "values": {"formation_energy_eV_per_atom": 0.076, "energy_above_hull_meV_per_atom": 113, "cohesive_energy_eV_per_atom": 3.66, "band_gap_eV": 0.0, "states_at_fermi_level_per_eV_per_atom": 0.34, "unenhanced_sommerfeld_coefficient_mJ_per_K2_per_mol_of_atoms": 0.8, "density_g_per_cm3": 11.55, "volume_Å3_per_atom": 15.96, "magnetic_order": "none", "formation_energy_with_spin_orbit_eV_per_atom": 0.069, "band_gap_with_spin_orbit_eV": 0.0, "states_at_fermi_level_with_spin_orbit_per_eV_per_atom": 0.34, "dimensions_of_bonding": 3, "is_polar": false, "nearest_neighbours_Å": {"Au–Ge": 2.59, "Cu–Ge": 2.65}, "neighbours": {"Cu": "4 Ge at 2.65 Å, 4 Au at 2.69 Å and 4 Cu at 2.78 Å [cuboctahedron]", "Au": "5 Ge (1 at 2.59 and 4 at 2.78 Å) and 4 Cu at 2.69 Å", "Ge": "5 Au (1 at 2.59 and 4 at 2.78 Å) and 4 Cu at 2.65 Å"}, "shortest_distances_of_other_pairs_Å": {"Au–Au": 3.76, "Ge–Ge": 3.84}, "lowest_mixture_of_other_formulas": [{"formula": "CuAu", "space_group": "P4/mmm", "share_of_atoms": 0.667, "formation_energy_eV_per_atom": -0.055, "structure_is_from": "the Materials Project"}, {"formula": "Ge", "share_of_atoms": 0.333}], "energy_above_that_mixture_meV_per_atom": 113}, "structure": {"origin_choice": 2, "cell": {"a": 3.929, "c": 6.203}, "sites": [["Cu", "2a", 0.75, 0.25, 0], ["Au", "2c", 0.25, 0.25, 0.296], ["Ge", "2c", 0.25, 0.25, 0.7139]], "relaxed_in": "r²SCAN", "before_relaxation": {"source": "a calculated one from the Alexandria database", "space_group": "P4/nmm", "origin_choice": 2, "cell": {"a": 3.96, "c": 6.368}, "sites": [["Cu", "2a", 0.75, 0.25, 0], ["Au", "2c", 0.25, 0.25, 0.2929], ["Ge", "2c", 0.25, 0.25, 0.7076]]}}, "notes_on_the_results": {"notes": ["No lower state came from starting with parallel spins."]}, "run_times": {"relaxation_and_ground_state": ["The learned potential PET-MAD, first guess at the structure, which DFT may not use (6 atoms): 13 s on 4 vCPUs (Intel Xeon).", "r²SCAN single point, 5 runs (6 atoms): from 7 s (384 k-points, light settings) to 13 s (968 k-points) on 4 vCPUs (AMD EPYC), summing to 52 s.", "r²SCAN relaxation (6 atoms, 384 k-points, 6 steps): 18 s on 4 vCPUs (AMD EPYC).", "r²SCAN relaxation (6 atoms, 968 k-points, 5 steps): 11 s on 16 vCPUs (AMD EPYC).", "r²SCAN single point with band energies (6 atoms, 490 k-points, bands at 209 k-points): 15 s on 4 vCPUs (AMD EPYC).", "r²SCAN single point with density of states (6 atoms, 216 k-points, 1,728-point k-mesh for the density of states): 17 s on 4 vCPUs (AMD EPYC).", "r²SCAN+SOC single point with density of states (6 atoms, 216 k-points, 1,728-point k-mesh for the density of states): 14 s on 16 vCPUs (AMD EPYC).", "Together these used 14 vCPU-minutes."]}}